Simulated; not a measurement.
{"formula": "LiPr2RhO6", "space_group": "P2_1/c", "property": "band gap", "method": {"name": "HSE06, without phonons or spin–orbit coupling", "program": "our DFT code", "known_error": "In our one test on a magnet of a 4d or 5d metal HSE06's gap was about 2 eV wider than the measured one, and in 44 magnetic insulators of 3d metals it missed by 0.7 eV on average."}, "notes": ["The least direct gap is taken within one spin.", "HSE06's band edges were sought on its k-mesh, at points where the ground state's bands lie at or near their edges, and where its own levels pointed to a narrower gap. So a place that symmetry doesn't fix is usually taken from those bands, and is only rough.", "Real 4f levels can lie within the gap, and absorb light below it.", "Coordinates of k are in the reciprocal axes of the conventional cell.", "The remaining notes are on the crystal's structure and ground state.", "Pr is calculated as trivalent, with its 4f electrons held in the core, so their moment and levels are left out. Its PAW file is pslibrary's, regenerated with an added f projector that was set by agreement with VASP.", "Without a U, r²SCAN can turn an insulating oxide or halide with moments into a metal.", "r²SCAN can give a metal moments that are too large, or that the real one lacks, and can choose the wrong order."], "caution": "Some of these results are doubtful; see the notes after them.", "structure": {"cell": {"a": 5.439, "b": 5.671, "c": 9.437, "beta": 124.26}, "sites": [["Li", "2a", 0, 0, 0], ["Pr", "4e", 0.2335, 0.0627, 0.7468], ["Rh", "2d", 0.5, 0, 0.5], ["O", "4e", 0.1628, 0.1946, 0.4562], ["O", "4e", 0.2708, 0.7177, 0.4574], ["O", "4e", 0.3347, 0.0191, 0.2533]], "relaxed_in": "r²SCAN", "starting_structure": "a calculated one from the Alexandria database"}, "values": {"band_gap_eV": 1.2, "gap_type": "indirect", "valence_top_at": "near k = (0.5, 0.35, 0)", "conduction_bottom_at": "Γ", "least_direct_gap_eV": 1.4, "least_direct_gap_at": "Γ"}, "ground_state": {"method": "r²SCAN", "program": "our DFT code", "energy_above_hull_meV_per_atom": 0, "band_gap_eV": 0.0, "magnetic_order_without_4f_moments": "ferromagnetic"}, "notes_on_the_results": {"notes": ["Both edges belong to the minority spin.", "HSE06 can hold up moments and open a false gap in a compound of a 4d or 5d metal that is really a metal, as many ruthenates and molybdates are.", "The structure was relaxed as a metal's, since r²SCAN leaves it no gap.", "The remaining notes are on the crystal's structure and ground state.", "The ground state leaves out spin–orbit coupling, which is strong on Rh, and can change or remove the moments, and with them the order and any gap."]}, "run_times": {"this_property": ["Our DFT code, HSE06 single point with band energies (20 atoms, 64 k-points, bands at 5 k-points, spin-polarised): 7.0 min on 16 vCPUs (AMD EPYC)."]}}